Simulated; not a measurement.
{"series": "Capture at the levels of N_S in zinc-blende ZnS", "what_changes": "the charge", "about": "These values are gathered from the members' own records, and the series may have further members that aren't given here. A pair of members is compared in the methods that have both. The methods disagree on it if two put it in opposite orders, each by more than any stated margin, and it's otherwise too close to tell if one is within that margin. Signs are counted likewise. A percentage is null where the mean size is within the margin. Agreement between methods doesn't show that they're right.", "quantities": [{"quantity": "the level above the valence band, in eV", "methods_and_checks": ["DFT, in supercells of 120 to 224 sites, with the screened hybrid HSE06, r²SCAN with 1/ε∞ of exact exchange (DD-r²SCAN), the middle-range hybrid HISS and plain r²SCAN. Each has its own band edges and its own curves, along the line between the two charges' minima. A small v is a vacancy. HSE06's levels passed their lab check, missing 55 measured ones, mostly in Si, Ge and GaN, by 0.13 eV on average (10% of the gap), while HISS's and r²SCAN's failed it. HSE06's differences within a host missed by 0.14 eV, nearly their own mean size, its only three in oxides were about 0.4 eV too shallow, and no gate oxide or silicon nitride was checked."], "members": [{"member": "(+2/+1)", "note": "Its own record has further notes. In N_S(+2), N has left its site. In N_S(+1), N has left its site. It's outside the gap in r²SCAN.", "HSE06": 0.07, "DD-r²SCAN": 0.34, "HISS": 0.42, "r²SCAN": -0.35}, {"member": "(+1/0)", "note": "Its own record has further notes. In N_S(+1), N has left its site. It's outside the gap in r²SCAN.", "DD-r²SCAN": 0.1, "r²SCAN": -0.54}, {"member": "(0/-1)", "note": "Its own record has further notes. It's outside the gap in r²SCAN.", "HSE06": 0.26, "DD-r²SCAN": 0.57, "HISS": 0.67, "r²SCAN": -0.16}]}, {"quantity": "the mean of the two charges' relaxation energies, in eV", "methods_and_checks": ["DFT, in supercells of 120 to 224 sites, with the screened hybrid HSE06, r²SCAN with 1/ε∞ of exact exchange (DD-r²SCAN), the middle-range hybrid HISS and plain r²SCAN. Each has its own band edges and its own curves, along the line between the two charges' minima. A small v is a vacancy. These missed their lab check: 20 in HSE06, mostly in GaN, were too large by 0.17 eV on average (53% of their mean), as an offset and not a factor, though changes within a host were good to 28%."], "members": [{"member": "(+2/+1)", "note": "Its own record has further notes. In N_S(+2), N has left its site. In N_S(+1), N has left its site. HSE06's, DD-r²SCAN's and r²SCAN's rest on an extended curve.", "HISS": 0.99}, {"member": "(+1/0)", "note": "Its own record has further notes. In N_S(+1), N has left its site. HSE06's, DD-r²SCAN's and r²SCAN's rest on an extended curve.", "HSE06": 2.11, "DD-r²SCAN": 2.21, "HISS": 2.45}, {"member": "(0/-1)", "note": "Its own record has further notes. HSE06's, DD-r²SCAN's, HISS's and r²SCAN's rest on an extended curve.", "HSE06": 1.16, "DD-r²SCAN": 1.27, "HISS": 1.42}]}, {"quantity": "the classical barrier to capturing an electron, in eV, where the level is in the gap and the curves give one under 2.5", "methods_and_checks": ["DFT, in supercells of 120 to 224 sites, with the screened hybrid HSE06, r²SCAN with 1/ε∞ of exact exchange (DD-r²SCAN), the middle-range hybrid HISS and plain r²SCAN. Each has its own band edges and its own curves, along the line between the two charges' minima. A small v is a vacancy. These missed their lab check: half of 16 in HSE06 were 0.12 to 2.3 eV where the measured activation energy is under 0.09, so a high one doesn't show that the real capture is slow."], "members": [{"member": "(+2/+1)", "note": "Its own record has further notes. In N_S(+2), N has left its site. In N_S(+1), N has left its site. HSE06's is over 2.5."}, {"member": "(+1/0)", "note": "Its own record has further notes. In N_S(+1), N has left its site. HSE06's and HISS's rest on an extended curve. In DD-r²SCAN the carrier moves to other atoms on the way to the conduction band, and the curves follow it.", "HSE06": 0.01, "HISS": 0.0}, {"member": "(0/-1)", "note": "Its own record has further notes."}]}, {"quantity": "the classical barrier to capturing a hole, in eV, where the level is in the gap and the curves give one under 2.5", "methods_and_checks": ["DFT, in supercells of 120 to 224 sites, with the screened hybrid HSE06, r²SCAN with 1/ε∞ of exact exchange (DD-r²SCAN), the middle-range hybrid HISS and plain r²SCAN. Each has its own band edges and its own curves, along the line between the two charges' minima. A small v is a vacancy. These missed their lab check: half of 16 in HSE06 were 0.12 to 2.3 eV where the measured activation energy is under 0.09, so a high one doesn't show that the real capture is slow."], "members": [{"member": "(+2/+1)", "note": "Its own record has further notes. In N_S(+2), N has left its site. In N_S(+1), N has left its site."}, {"member": "(+1/0)", "note": "Its own record has further notes. In N_S(+1), N has left its site."}, {"member": "(0/-1)", "note": "Its own record has further notes. HSE06's, DD-r²SCAN's and HISS's rest on an extended curve.", "HSE06": 0.04, "DD-r²SCAN": 0.0, "HISS": 0.01}]}]}